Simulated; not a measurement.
{"material": "amorphous As₃₇Sb₈Se₅₅", "family": "chalcogenide glasses", "design": {"Ge": 0, "As": 37, "Sb": 8, "Si": 0, "Ga": 0, "chalcogens": {"Se": 100}}, "nominal_atomic_percent": {"As": 37, "Sb": 8, "Se": 55.0}, "method": "One small cell of this glass, which a learned potential quenched from the melt. r²SCAN-D3 in the DFT code relaxed the atoms without spin, in a cell whose volume the potential had set, and HSE06 was run on the result. A gap lies between a cell's highest filled and lowest empty levels at Γ. The gap without tail states leaves about four orbitals per hundred atoms out of each band. The formation energy is from the elements' crystals, with no correction. The quench is many orders of magnitude faster than any real melt's, and the glass has no hydrogen or pores, so a deposited film may be denser or lighter. This composition may crystallise or unmix when it is really melted. In tests r²SCAN-D3 lowered the potential's resting cells by 20 to 75 meV/atom, so the potential's structures are approximate. No glass with Sb and without Ge was compared with measurements. In such selenides this potential has given Sb four Se at 2.72 Å, where measured Ge–Ga–Sb–Se glasses have three at 2.58 Å, so this network may be its artefact.", "check_against_measurements": "None of these values has been checked against measurements.", "atoms_in_the_cell": {"As": 30, "Sb": 6, "Se": 44}, "shows_crystalline_order": false, "formation_energy_ev_per_atom": -0.04, "r2scan_gap_ev": 0.849, "r2scan_gap_without_tail_states_ev": 1.473, "hse06_gap_ev": 1.24, "hse06_gap_without_tail_states_ev": 1.91, "relaxation": {"converged": true, "steps": 27, "energy_change_ev": -3.325, "largest_force_left_ev_per_angstrom": 0.034}, "structure_from_the_learned_potential": {"cubic_cell_side_angstrom": 13.44, "positions_angstrom": {"As": [[9.207, 12.542, 7.839], [10.075, 10.327, 2.193], [2.059, 3.897, 0.221], [4.891, 8.103, 8.51], [7.468, 9.937, 6.052], [12.163, 3.824, 1.564], [1.204, 4.871, 4.316], [6.941, 1.42, 2.109], [8.399, 6.661, 2.383], [11.626, 4.7, 7.086], [2.37, 11.218, 4.462], [9.916, 4.539, 10.572], [11.043, 10.889, 7.408], [8.623, 13.088, 13.262], [10.78, 7.838, 13.349], [6.539, 4.557, 8.665], [3.876, 9.93, 11.345], [0.368, 10.468, 11.164], [1.275, 7.554, 12.871], [9.375, 2.717, 8.943], [5.108, 4.904, 2.477], [4.31, 12.951, 6.837], [0.488, 4.41, 11.778], [10.739, 9.734, 9.632], [0.17, 0.94, 11.356], [5.745, 1.074, 9.642], [12.762, 13.126, 9.364], [0.961, 7.396, 4.441], [8.643, 12.948, 5.406], [3.473, 1.075, 3.587]], "Sb": [[1.395, 6.641, 7.669], [6.241, 7.624, 0.978], [9.231, 7.329, 7.969], [0.134, 10.211, 1.746], [5.054, 12.087, 12.638], [10.993, 1.957, 4.565]], "Se": [[4.592, 1.627, 1.507], [7.344, 12.05, 11.467], [9.853, 1.026, 10.617], [0.056, 10.566, 4.32], [12.872, 8.666, 9.885], [8.511, 1.913, 5.374], [10.927, 12.799, 4.706], [3.249, 8.909, 13.434], [0.692, 2.408, 1.555], [7.452, 12.465, 1.869], [12.249, 4.843, 3.814], [11.649, 8.327, 2.198], [7.435, 4.596, 3.161], [3.961, 0.411, 11.116], [5.794, 8.586, 10.729], [2.077, 6.122, 11.119], [11.491, 2.398, 7.865], [7.459, 10.955, 8.227], [9.096, 9.547, 0.112], [2.36, 12.623, 2.506], [6.033, 3.263, 10.612], [4.872, 7.234, 3.128], [11.664, 11.849, 1.236], [12.804, 7.528, 6.253], [5.296, 13.313, 4.638], [10.541, 2.1, 2.017], [1.312, 4.221, 6.646], [9.859, 9.376, 5.841], [9.359, 5.225, 6.432], [1.268, 11.721, 9.341], [2.91, 7.677, 5.808], [11.636, 5.711, 9.332], [1.261, 2.755, 10.212], [6.777, 7.666, 6.799], [7.575, 1.816, 13.265], [4.445, 5.776, 8.841], [1.993, 12.903, 6.163], [4.375, 1.752, 7.746], [7.98, 6.052, 10.107], [11.587, 11.646, 11.026], [11.53, 2.072, 11.938], [1.493, 5.992, 1.285], [5.502, 5.322, 0.11], [9.56, 5.826, 0.446]]}}, "structure_relaxed_by_dft": {"cubic_cell_side_angstrom": 13.44, "positions_angstrom": {"As": [[8.818, 12.524, 7.753], [9.822, 10.802, 2.091], [2.067, 4.279, 13.393], [4.975, 7.968, 8.801], [7.153, 9.679, 5.982], [12.055, 3.983, 1.408], [1.426, 4.448, 3.932], [6.178, 1.99, 2.072], [8.231, 6.975, 2.643], [11.741, 4.631, 6.734], [2.206, 11.069, 5.018], [10.234, 4.435, 10.458], [10.539, 10.776, 7.651], [8.621, 0.072, 13.287], [10.95, 7.872, 0.351], [6.671, 4.523, 8.657], [4.057, 10.019, 11.232], [0.145, 10.347, 10.948], [1.179, 7.964, 12.835], [9.569, 2.669, 8.778], [5.413, 4.358, 2.466], [3.927, 13.413, 6.713], [0.451, 4.722, 11.583], [9.942, 9.556, 9.72], [0.41, 1.066, 11.097], [5.578, 0.906, 9.454], [12.739, 13.152, 9.267], [1.95, 6.892, 4.576], [8.636, 12.825, 5.274], [2.926, 0.755, 3.338]], "Sb": [[1.987, 5.41, 7.612], [6.055, 7.811, 1.283], [9.474, 7.253, 8.131], [13.429, 10.081, 2.123], [5.128, 12.094, 12.655], [10.76, 2.095, 4.553]], "Se": [[3.965, 1.391, 1.256], [7.451, 12.191, 11.573], [10.041, 1.032, 10.512], [13.415, 10.26, 4.717], [12.157, 8.611, 10.03], [8.274, 1.773, 5.284], [10.967, 12.905, 4.804], [3.3, 9.059, 13.306], [0.606, 2.623, 0.962], [8.033, 12.468, 1.915], [12.526, 4.896, 3.64], [11.613, 8.27, 2.628], [7.51, 4.934, 3.556], [3.923, 0.384, 11.099], [6.081, 8.789, 10.758], [1.7, 6.69, 10.832], [11.689, 2.429, 7.755], [6.893, 11.131, 7.887], [9.238, 9.608, 0.088], [2.735, 11.824, 2.772], [6.418, 2.966, 10.481], [4.801, 8.085, 3.406], [11.823, 11.949, 1.31], [0.478, 7.194, 6.493], [4.956, 0.718, 4.642], [10.581, 2.175, 1.939], [1.404, 3.35, 6.051], [9.561, 9.49, 5.811], [9.537, 5.023, 6.101], [1.071, 11.499, 9.045], [3.809, 6.227, 5.934], [11.732, 5.669, 9.09], [1.427, 3.087, 10.098], [6.808, 7.518, 7.207], [7.286, 2.107, 13.403], [4.743, 5.651, 9.519], [1.609, 13.229, 6.059], [4.049, 2.037, 7.942], [8.199, 5.882, 10.112], [11.863, 11.996, 11.209], [11.746, 2.032, 11.858], [1.281, 6.266, 1.116], [5.588, 5.382, 0.343], [9.507, 6.023, 0.787]]}}, "run_times": ["a learned potential's quench at 0.5 K/ps in LAMMPS, 4 melts to a run, 4 runs (400 atoms): 5,616 to 9,274 s each on 4 vCPUs (AMD EPYC).", "a learned potential's quench of 6 small cells in LAMMPS (80 atoms): 416 s on 4 vCPUs (AMD EPYC).", "r²SCAN-D3 relaxation, 6 runs (80 atoms): 171 to 409 s each on 16 vCPUs (AMD EPYC, Intel Xeon).", "r²SCAN-D3 single point, 6 runs (80 atoms): 10 to 17 s each on 16 vCPUs (AMD EPYC, Intel Xeon).", "HSE06 single point, 6 runs (80 atoms): 27 to 51 s each on 16 vCPUs (AMD EPYC, Intel Xeon)."]}